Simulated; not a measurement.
{"formula": "CsErZnSe3", "space_group": "Cmcm", "property": "an insulator's band gap by Slater's half-occupation idea, a semilocal stand-in for GW", "method": {"name": "the DFT-1/2 method, starting from the crystal as relaxed in r²SCAN+rVV10", "program": "VASP 6.6.1; Quantum ESPRESSO 7.5 for the free atoms' tabulated potentials", "run_in": "PBEsol-1/2", "in_general": "Ferreira, Marques and Teles's method (2008) adds to PBEsol the change in an atom's potential on losing half an electron, cut off to give the widest gap. It is self-consistent, without spin–orbit coupling. Against Tran and Blaha's measured gaps (2017), ours average 0.3 eV too wide for 32 semiconductors (at worst 1.0), and too narrow for five wide-gap oxides (0.5), seven wide-gap halides (1.0), and copper(I) oxide and halides (0.9). Quantum ESPRESSO's atomic code gives that change in the potential, and VASP the levels. Our own scripts trim the change, add it to the PAW data, choose the shells and radii, and find the band edges.", "caveats": ["Its base functional and its rule for d shells were kept here partly because the alternatives overshot measured gaps further, and this crystal may have been among those compared.", "Our PAW files hold the 4f electrons of Er in the core, as those of a trivalent ion, so its 4f moments and levels are left out unless a method treats that shell by name."]}, "structure": {"cell": {"a": 4.092, "b": 15.799, "c": 10.8}, "sites": [["Cs", "4c", 0, 0.2587, 0.25], ["Er", "4a", 0, 0, 0], ["Zn", "4c", 0, 0.5407, 0.25], ["Se", "4c", 0, 0.946, 0.25], ["Se", "8f", 0, 0.3817, 0.5564]], "relaxed_in": "r²SCAN+rVV10", "starting_structure": "a measured one from the Crystallography Open Database"}, "values": {"band_gap_in_PBEsol-1/2_in_eV": 3.55, "excess_of_the_least_direct_gap_over_the_band_gap_in_PBEsol-1/2_in_eV": 0}, "notes_on_the_results": {"notes": ["Band gap in PBEsol-1/2, by VASP, on the structure that r²SCAN+rVV10 gave: 3.55 eV, direct, at Γ.", "In plain PBEsol, the valence top's projection on the atoms' orbitals is 87% Se p. Half an electron was taken from Se 4p.", "The radius was scanned on a coarser k-mesh, where plain PBEsol gives a gap of 2.08 eV. With Se 4p's potential cut off at 1.66, 1.94 and 2.27 Å, the gap is 3.33, 3.54 and 3.38 eV, so 1.96 Å was taken, at the peak of a curve through those.", "With the correction, the projection is 86% Se p at the valence top, and 31% Er d, 30% Zn s and 11% Se p at the conduction bottom.", "Band gap in r²SCAN+rVV10 itself, by our DFT code in the ground state: 2.57 eV, indirect, from Γ to the zone-boundary point k = (0, 1, 0). Here k is in the reciprocal axes of the conventional cell."]}, "run_times": {"this_calculation": ["VASP, PBEsol-1/2 ground state and band-edge search, with the coarser runs that choose the correction (12 atoms, 48 k-points): 2.6 min on 16 vCPUs (AMD EPYC)."]}}